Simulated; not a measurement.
{"formula": "PaH3", "space_group": "Pm-3n", "property": "magnetic ordering temperature, exchange couplings and magnons", "method": {"name": "r²SCAN linear response, with a classical Monte Carlo", "program": "The DFT code and UppASD 6.0.2"}, "notes": ["The spins are turned slightly, with all the electrons free to relax, and the energy is mapped on E = −Σ J e·e over pairs of unit vectors, so a positive J favours parallel spins.", "The response is on a k-mesh of 500 points, with 332 empty bands and a smearing of 0.1 eV.", "The Curie–Weiss temperature is much rougher than an ordering temperature, and can have the wrong sign where couplings compete.", "An element's sites are numbered as they come in the structure.", "The remaining notes are on the crystal's structure and ground state.", "Few compounds of Pa have been made, so a missing competing phase is likelier than usual.", "A partly filled 5f shell has several states in r²SCAN, and a calculation can end in one that is up to 0.1 eV per atom above the lowest, with another gap and another ranking of the magnetic orders. In our tests, r²SCAN's volumes for metals with moments on uranium, plutonium or americium ran from 6% too small to 15% too large.", "The ground state's moments on protactinium are the spins alone, without the orbital moments that spin–orbit coupling brings. The real moments on protactinium, and their order, may be quite different, and in many such metals they vanish.", "DFT can miss strong correlation in the 5f bands of protactinium, so the real states at the Fermi level may be quite different.", "r²SCAN can give a metal moments that are too large, or that the real one lacks, and can choose the wrong order."], "caution": "The crystal's structure or ground state is in some doubt; see the notes after the results.", "values": {"curie_temperature_K": null}, "structure": {"cell": {"a": 6.711}, "sites": [["Pa", "2a", 0, 0, 0], ["Pa", "6c", 0.25, 0, 0.5], ["H", "24k", 0, 0.1544, 0.303]], "relaxed_in": "r²SCAN", "starting_structure": "a calculated one from the Materials Project"}, "ground_state": {"method": "r²SCAN", "program": "dft", "energy_above_hull_meV_per_atom": 0, "magnetic_order": "ferromagnetic"}, "notes_on_the_results": {"notes": ["Because of the f moments of Pa, none of the figures below is given as a value.", "In this calculation it is a metal. Its spins are Pa1 1.37 and Pa2 1.71 μB, with what they induce around them. Spin–orbit coupling is left out, and the functional describes the f moments of Pa badly, so what follows may be far from the truth.", "The chief couplings in meV, each with the first atom's number of such neighbours: Pa2–Pa2 +80.7 (2 at 3.36 Å), +5.1 (8 at 4.11 Å), −0.9 (16 at 6.28 Å), −14.1 (2 at 6.71 Å), −0.5 (4 at 6.71 Å), −1.1 (8 at 7.50 Å); Pa1–Pa2 +14.1 (12 at 3.75 Å). They are chosen by strength, number and nearness, and the strongest left out is Pa2–Pa2 +5.2 (2 at 10.07 Å), 0.0 (8 at 10.07 Å).", "All of one atom's couplings add up to: Pa1 +181, Pa2 +210 meV. The model fades them out between 7 and 14 Å, and each sum is of the faded ones, though the chief couplings are given whole.", "In the model this order is stable against every small turn, so no spiral, canting or other order lies lower.", "In a classical Monte Carlo (UppASD) it orders at 485 K, against 787 K in mean field. The Curie–Weiss temperature is +786 K.", "Magnons, by UppASD's linear spin-wave theory without anisotropy: their band is 479 meV wide, and the stiffness D of ħω = Dq² is 343 meV Å². That is an exchange stiffness A of 5.9 pJ/m. The higher magnons would be broadened by the electrons' spin flips.", "The remaining notes are on the crystal's structure and ground state.", "Only estimates put some other structures of this formula higher, so one may still be lower. They rest partly on a stored DFT result in the DFT code's r²SCAN, and partly on a structure that a learned potential relaxed, and DFT didn't."]}, "run_times": {"this_property": ["r²SCAN single point (32 atoms, 54 k-points, spin-polarised, light settings): 33 s on 4 vCPUs (AMD EPYC).", "r²SCAN single point with exchange couplings (32 atoms, 500 k-points, spin-polarised): 31 min on 32 vCPUs (AMD EPYC).", "UppASD, classical Heisenberg Monte Carlo temperature scan with the model's ground state and spin waves (8 spins and 1,252 couplings per cell, supercells of some thousands of spins): 27 s on 16 vCPUs (AMD EPYC).", "Together these used 17 vCPU-hours."]}}